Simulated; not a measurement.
{"material": "amorphous Si₆₂Al₃₈ oxide", "family": "silicate glasses and oxynitrides", "design": {"base": "Al", "second": "Si", "second_percent": 62, "third": null, "third_percent": 0, "fourth": null, "fourth_percent": 0, "nitrogen": 0}, "nominal_atomic_percent": {"Al": 13.52, "O": 64.41, "Si": 22.06}, "method": "One cell of this glass, which learned potentials quenched from the melt and DFT then relaxed. One cell's values scatter about the glass's. Springs kept the hot anions from pairing. So fast a quench leaves more disorder than a real glass has, and the composition may really crystallise or unmix. VASP then calculated the cells in r²SCAN+rVV10 at one k-point, without spin. A cell counts as relaxed if no force is over 0.15 eV/Å. A learned potential proposes how the ions follow a strain or a field, and directions in which it slides are pinned. That can leave one cell's modulus a fifth too high. The moduli are Voigt's averages, an upper bound. Neighbours are counted within 1.32 times the cation's usual distance to its three nearest anions, and their means are over the cations. The mean bond length averages each kind of bond's median. The formation energy is from the elements' crystals and molecules, whose runs had their own cutoff and k-meshes, with no correction. The electrons' responses are plain r²SCAN's. The spectrum is of independent electrons on a finer mesh, with the empty bands raised by HSE06's shift. Tauc's line is fitted where α is 30,000 to 200,000 per cm, and no gap is given where it ends well below the cells' lowest transitions. The index is at 633 nm, from ε∞ in a finite field, with that spectrum's dispersion.", "check_against_measurements": {"summary": "Against measurements on dense films and bulk glasses of oxides and oxynitrides, this method's mean error, and its root-mean-square error in a change, were: density 1% low and 5% (45 cases); Young's modulus 18% low and 21% (29 cases); index 1% high and 3% (34 cases); dielectric constant κ 3% low and 37% (76 cases); Tauc gap 13% low and 23% (31 cases, and 1 with no value). Over amorphous materials of all sorts, they were 1% high and 2% for 50 bond lengths, and 1% high and 13% for 53 coordination numbers. No formation energy or thermal conductivity was compared.", "properties": {"density": {"bar": "met", "least_change_taken_as_resolved": "12%"}, "Young's modulus": {"bar": "missed, with an error in a change of 21% (23% among films), against a bar of 11% and 64% for predicting no change", "least_change_taken_as_resolved": "26%"}, "refractive index": {"bar": "missed, with an error in a change of 4.1% among films, against a bar of 3.5% and 19% for predicting no change", "least_change_taken_as_resolved": "7%"}, "dielectric constant κ": {"bar": "missed, with an error in a change of 37% (45% among films), against a bar of 15% and 90% for predicting no change", "least_change_taken_as_resolved": "57%"}, "Tauc gap": {"bar": "missed, with an error in a change of 23%, against a bar of 9% and 39% for predicting no change", "least_change_taken_as_resolved": "26%"}, "mean bond length": {"bar": "missed, with an error in a change of 2.7% among films, against a bar of 2% and 22% for predicting no change", "least_change_taken_as_resolved": "4%"}, "mean coordination number": {"bar": "missed, with an error in a change of 13% (15% among films), against a bar of 10% and 69% for predicting no change", "least_change_taken_as_resolved": "17%"}}}, "atoms_in_the_cell": {"Al": 14, "O": 67, "Si": 23}, "density_g_per_cm3": 2.372, "youngs_modulus_gpa": 79.777, "mean_coordination": 4.108, "mean_bond_length_angstrom": 1.667, "formation_energy_ev_per_atom": -3.013, "static_dielectric_constant": 5.009, "refractive_index": 1.506, "tauc_gap_ev": 6.579, "bulk_modulus_gpa": 51.712, "shear_modulus_gpa": 32.094, "electronic_dielectric_constant": 2.242, "hse06_gap_between_levels_at_gamma_ev": 6.122, "failures": [], "structure_from_the_learned_potential": {"cubic_cell_side_angstrom": 11.382, "positions_angstrom": {"Al": [[0.721, 4.808, 4.762], [0.332, 7.459, 5.324], [11.32, 9.863, 11.072], [7.042, 3.539, 6.917], [8.936, 7.986, 11.069], [8.902, 8.996, 4.761], [5.743, 7.921, 9.417], [9.873, 10.172, 7.442], [2.139, 6.709, 7.325], [0.874, 1.845, 6.079], [9.748, 1.849, 2.173], [0.184, 4.735, 7.402], [7.173, 3.234, 10.207], [5.815, 9.274, 6.164]], "O": [[6.089, 3.607, 3.249], [1.871, 4.021, 3.769], [3.958, 3.576, 5.311], [1.999, 8.885, 10.82], [2.185, 1.672, 4.987], [7.938, 5.4, 3.614], [6.359, 10.856, 6.122], [1.758, 6.179, 11.01], [2.191, 10.705, 6.174], [0.899, 0.945, 7.789], [8.636, 9.681, 3.237], [1.579, 7.861, 1.684], [10.737, 10.255, 1.283], [1.356, 3.639, 10.647], [0.782, 3.565, 6.311], [8.117, 1.051, 4.917], [4.215, 9.019, 5.656], [2.565, 10.403, 8.732], [9.111, 3.046, 3.201], [1.207, 6.708, 3.963], [9.01, 6.652, 0.829], [10.133, 7.918, 5.147], [6.401, 1.99, 6.698], [10.41, 4.876, 4.507], [8.497, 0.54, 1.444], [8.182, 3.902, 5.68], [2.733, 7.706, 8.607], [5.836, 8.558, 1.64], [5.543, 3.536, 9.83], [9.718, 0.297, 8.304], [10.854, 2.301, 0.914], [4.525, 9.046, 9.887], [6.248, 8.387, 7.734], [7.413, 1.607, 10.695], [5.598, 5.581, 4.919], [5.669, 1.159, 4.228], [7.395, 8.393, 5.603], [10.367, 8.625, 10.401], [8.4, 9.386, 0.86], [3.434, 4.766, 9.378], [0.661, 6.017, 6.285], [7.882, 4.228, 0.054], [10.057, 0.38, 3.229], [5.743, 6.028, 2.273], [0.174, 9.787, 7.633], [7.756, 3.96, 8.559], [5.414, 4.491, 7.336], [10.773, 2.381, 9.622], [10.021, 4.83, 7.959], [6.314, 10.791, 0.322], [3.79, 2.381, 2.951], [6.021, 1.608, 1.626], [2.1, 9.19, 3.954], [10.438, 4.612, 11.108], [0.258, 11.296, 10.152], [7.051, 8.331, 10.6], [9.532, 10.445, 5.667], [10.711, 1.37, 5.555], [3.429, 5.928, 6.491], [1.754, 8.154, 6.201], [3.908, 7.205, 0.568], [1.255, 5.459, 8.568], [5.607, 6.22, 9.34], [3.759, 7.427, 3.113], [7.916, 6.337, 7.359], [8.721, 6.162, 9.84], [8.87, 8.807, 7.81]], "Si": [[9.612, 0.51, 4.834], [9.309, 10.457, 1.998], [2.169, 7.75, 3.178], [7.026, 0.836, 0.638], [6.354, 5.163, 3.512], [2.667, 9.321, 5.481], [2.323, 7.495, 0.312], [1.964, 4.972, 9.963], [2.909, 2.883, 4.232], [1.45, 10.73, 7.617], [4.998, 4.779, 9.03], [2.992, 9.026, 9.448], [8.644, 5.36, 8.43], [4.519, 4.928, 5.951], [5.395, 2.177, 3.007], [7.747, 7.915, 7.161], [10.996, 0.887, 9.055], [4.842, 7.295, 1.908], [9.007, 5.34, 11.313], [8.946, 4.26, 4.276], [6.617, 0.929, 5.527], [6.784, 9.286, 0.557], [11.196, 3.183, 11.005]]}}, "structure_relaxed_by_dft": {"cubic_cell_side_angstrom": 11.364, "positions_angstrom": {"Al": [[0.735, 4.827, 4.75], [0.324, 7.454, 5.335], [11.355, 9.816, 11.047], [7.035, 3.53, 6.913], [8.932, 7.977, 11.026], [8.88, 8.977, 4.746], [5.732, 7.915, 9.4], [9.844, 10.149, 7.436], [2.13, 6.699, 7.325], [0.879, 1.843, 6.064], [9.727, 1.836, 2.177], [0.186, 4.723, 7.389], [7.167, 3.233, 10.197], [5.799, 9.25, 6.149]], "O": [[6.097, 3.603, 3.267], [1.89, 4.042, 3.759], [3.965, 3.565, 5.306], [1.964, 8.877, 10.804], [2.18, 1.673, 4.958], [7.935, 5.41, 3.611], [6.348, 10.828, 6.112], [1.735, 6.163, 10.995], [2.173, 10.7, 6.16], [0.883, 0.952, 7.78], [8.623, 9.663, 3.221], [1.554, 7.84, 1.686], [10.747, 10.214, 1.276], [1.358, 3.62, 10.631], [0.796, 3.563, 6.295], [8.102, 1.046, 4.906], [4.2, 9.007, 5.636], [2.559, 10.392, 8.714], [9.08, 3.04, 3.191], [1.201, 6.692, 3.975], [9.001, 6.663, 0.831], [10.103, 7.898, 5.155], [6.383, 1.986, 6.689], [10.404, 4.855, 4.498], [8.5, 0.537, 1.438], [8.162, 3.9, 5.671], [2.73, 7.693, 8.606], [5.831, 8.538, 1.632], [5.535, 3.522, 9.821], [9.682, 0.287, 8.306], [10.838, 2.298, 0.929], [4.517, 9.041, 9.886], [6.222, 8.361, 7.711], [7.428, 1.603, 10.662], [5.589, 5.592, 4.913], [5.659, 1.149, 4.212], [7.371, 8.373, 5.579], [10.368, 8.609, 10.364], [8.398, 9.375, 0.845], [3.433, 4.759, 9.367], [0.656, 6.013, 6.284], [7.864, 4.231, 0.062], [10.049, 0.375, 3.227], [5.723, 6.007, 2.262], [0.164, 9.773, 7.619], [7.739, 3.957, 8.553], [5.412, 4.487, 7.328], [10.742, 2.373, 9.618], [10.009, 4.813, 7.954], [6.31, 10.778, 0.329], [3.799, 2.394, 2.929], [6.044, 1.628, 1.616], [2.069, 9.179, 3.948], [10.421, 4.607, 11.091], [0.266, 11.266, 10.132], [7.05, 8.321, 10.569], [9.509, 10.42, 5.66], [10.695, 1.366, 5.554], [3.416, 5.918, 6.484], [1.747, 8.147, 6.204], [3.886, 7.199, 0.56], [1.258, 5.443, 8.553], [5.607, 6.211, 9.336], [3.744, 7.423, 3.104], [7.901, 6.316, 7.337], [8.709, 6.164, 9.827], [8.839, 8.788, 7.798]], "Si": [[9.598, 0.504, 4.831], [9.313, 10.426, 1.979], [2.153, 7.737, 3.177], [7.034, 0.838, 0.627], [6.348, 5.165, 3.51], [2.651, 9.315, 5.472], [2.298, 7.48, 0.313], [1.961, 4.958, 9.949], [2.916, 2.888, 4.216], [1.439, 10.721, 7.607], [4.996, 4.771, 9.018], [2.983, 9.02, 9.44], [8.633, 5.352, 8.419], [4.515, 4.926, 5.944], [5.403, 2.179, 2.997], [7.724, 7.892, 7.137], [10.967, 0.878, 9.05], [4.826, 7.28, 1.897], [8.995, 5.343, 11.306], [8.933, 4.256, 4.269], [6.602, 0.922, 5.518], [6.781, 9.269, 0.551], [11.177, 3.176, 10.997]]}}, "run_times": ["melt and quench on the learned potential PET-MAD-S 1.6, 2 runs (101 atoms): 3,307 to 3,477 s each on 4 vCPUs (Intel Xeon).", "r²SCAN+rVV10 relaxation in VASP, 6 runs (101 to 104 atoms): 193 to 705 s each on 16 vCPUs (AMD EPYC).", "r²SCAN response to a field in VASP, 4 runs (101 to 104 atoms): 672 to 1,822 s each on 16 vCPUs (AMD EPYC, Intel Xeon).", "r²SCAN response to a field in VASP (again, by damped steps, as the Born charges had missed their sum rule), 3 runs (101 to 104 atoms): 1,246 to 2,626 s each on 16 vCPUs (AMD EPYC, Intel Xeon).", "r²SCAN+rVV10 force constants in VASP, 4 runs (101 to 104 atoms): 459 to 952 s each on 16 vCPUs (AMD EPYC).", "r²SCAN+rVV10 elastic constants in VASP, 6 runs (101 to 104 atoms): 688 to 1,533 s each on 16 vCPUs (AMD EPYC).", "HSE06 levels in VASP, 4 runs (101 to 104 atoms): 104 to 144 s each on 16 vCPUs (AMD EPYC, Intel Xeon).", "r²SCAN optical spectrum in VASP, 4 runs (101 to 104 atoms): 333 to 836 s each on 16 vCPUs (AMD EPYC, Intel Xeon).", "melt and quench on the learned potential PET-MAD-S 1.6 (with VASP's single points, to correct its pressure), 4 runs (104 atoms): 5,694 to 7,646 s each on 4 vCPUs (AMD EPYC)."]}